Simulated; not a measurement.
{"formula": "Ca4ScIn5", "space_group": "P4/mmm", "property": "optical response and colour of a metal", "method": {"name": "r²SCAN", "program": "dft", "known_error": "In our tests on 21 metals, its reflectance near 633 nm missed the measured one by 4 percentage points in the median, but by 19 to 28 in copper, TiN and AuAl₂, and in an earlier test by 38 in VN."}, "notes": ["The spectrum is that of independent particles, without local fields or spin–orbit coupling. The free electrons' damping isn't calculated, but taken as 0.1 eV. The transitions between bands are smeared by 0.1 eV, and their lifetimes, which would smooth peaks and dips, are left out.", "A reflectance is a flat surface's at normal incidence, and the colour is that of its mirror reflection in daylight. They and ε are means over polarisations. The film is free-standing and has that mean ε, and the sunlight is AM1.5G. The sphere is far smaller than the wavelength, and a value for a range is a mean over photon energy.", "The lowest plasmon is taken as the first energy at which ε₁ rises through zero with an ε₂ under 2, or under 5 if that zero is sharp. The strongest peak of energy loss can lie far higher. Over 8 eV ε₁ often grazes zero, so the plasmon can be many eV wide, and another zero could have counted. Its energy hasn't been tested against measurement."], "values": {"unscreened_plasma_energy_of_free_electrons_eV": 4.85, "least_unscreened_plasma_energy_over_polarisations_eV": 4.03, "polarisation_of_plasmon_and_onset": "across c", "lowest_plasmon_eV": 11.52, "interband_onset_eV": null, "reflectance_percent": {"450 nm": 55, "550 nm": 58, "633 nm": 60, "650 nm": 59}, "permittivity_at_633_nm": {"ε1": -6.3, "ε2": 18}, "interband_ε2": {"0.5 eV": 70, "0.75 eV": 26, "1 eV": 18, "1.25 eV": 17, "1.5 eV": 21, "2 eV": 17, "3 eV": 9.7, "5 eV": 5.4}, "plasmonic_quality_−ε1/ε2_at_633_nm": 0.36, "colour_CIELAB": {"L*": 81, "a*": 1, "b*": 2, "C*": 2}, "sunlight_absorbed_by_an_opaque_piece_percent": 37, "daylight_through_a_10_nm_film_percent": 29, "width_of_hyperbolic_range_eV": 0.0, "absorption_of_a_small_sphere_in_water_um2_per_um3": {"400 to 700 nm": 21, "700 to 1350 nm": 6.6}, "mean_interband_ε2_from_800_to_2500_nm": 25}, "structure": {"cell": {"a": 3.759, "c": 19.101}, "sites": [["Ca", "2g", 0, 0, 0.1908], ["Ca", "2g", 0, 0, 0.3967], ["Sc", "1a", 0, 0, 0], ["In", "1d", 0.5, 0.5, 0.5], ["In", "2h", 0.5, 0.5, 0.0849], ["In", "2h", 0.5, 0.5, 0.2938]], "relaxed_in": "r²SCAN", "starting_structure": "a calculated one from the Alexandria database"}, "ground_state": {"method": "r²SCAN", "program": "dft", "energy_above_hull_meV_per_atom": 20, "magnetic_order": "none"}, "notes_on_the_results": {"notes": ["The free electrons' plasma energy is 4.85 eV (5.2 across c and 4.0 along c). The plasmon is given for light polarised across c, where the crystal conducts best. With the transitions between bands, the lowest plasmon lies at 11.52 eV, where that polarisation's ε₁ rises through zero and ε₂, with the free electrons' part, is 0.22.", "For light polarised across c, the ε₂ of the transitions between bands is already over 1 at 0.3 eV, the lowest energy that is looked at, so no onset is given. A clear window, in which it stays under 1 just above the plasmon, is looked for only where the plasmon lies under 5 eV.", "At 633 nm, depending on the polarisation, it reflects 58% across c and 62% along c, a contrast of 4 points.", "The absorption of a small sphere of it in water has no strong, clear peak between 0.5 and 5 eV, but rises to 94 μm² per μm³ by 5 eV. The sphere's plasmon needs ε₁ near −3.5 and a small ε₂."]}, "run_times": {"this_property": ["r²SCAN single point with independent-particle optics (10 atoms, 256 k-points, 128-point k-mesh for the optics, 161 bands, k·p interpolation between the k-points): 63 s on 4 vCPUs (AMD EPYC)."]}}